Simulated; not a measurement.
{"formula": "Ba3Bi2F12", "space_group": "P1", "property": "relaxed structure and formation energy", "method": {"name": "r²SCAN", "program": "dft", "known_error": "On oxides and halides in our tests, it missed measured formation enthalpies by 0.07 eV per atom and volumes by 1% on average. Its competing phases and elements may have used any of our builds. Put on one zero, their energies agreed within 0.13 meV per atom in nine of ten, but about one magnetic run in fifty ended in another state."}, "notes": ["The values with spin–orbit coupling rest on a further run, with no atom moved. All the others leave it out. In our tests on four compounds of Pb, formation energies lay 0.12 eV per atom below measured enthalpies on average without the coupling, and 0.03 below with it.", "The hull is built from a list of measured and predicted phases of these elements, in the same method. Most of those were relaxed by a learned potential and then loosely by DFT, which in a few left the potential's cell as it was.", "Without spin–orbit coupling, which lowers free atoms of Tl, Pb, Bi and Po, the cohesive energy is too high.", "A label such as Ba1 counts that element's sites, in the structure's order.", "The formation energy is relative to bcc Ba, rhombohedral Bi and F₂ molecules.", "Our list of phases has no other structure of this formula, so none was compared.", "The relaxed crystal is itself among the listed phases, one from the Materials Project.", "Without spin–orbit coupling, the gap in r²SCAN of a compound of Pb, Bi or Po can be far wider than the real one, as it is in PbTe and Bi₂Te₃.", "With spin–orbit coupling a gap in r²SCAN is usually too narrow, so it needn't be nearer the real one than the gap without."], "values": {"formation_energy_eV_per_atom": -3.422, "energy_above_hull_meV_per_atom": 68, "cohesive_energy_eV_per_atom": 4.67, "band_gap_eV": 5.87, "gap_is_direct": true, "least_direct_gap_eV": 5.87, "density_g_per_cm3": 6.03, "volume_Å3_per_atom": 17.14, "magnetic_order": "none", "formation_energy_with_spin_orbit_eV_per_atom": -3.355, "band_gap_with_spin_orbit_eV": 4.84, "least_direct_gap_with_spin_orbit_eV": 4.86, "dimensions_of_bonding": 3, "is_polar": true, "nearest_neighbours_Å": {"Bi–F": 2.1, "Ba–F": 2.59}, "neighbours": {"Ba1 and Ba2": "8 F at 2.59 to 2.76 Å [BaF₈ cube]", "Ba3": "10 F (8 at 2.64 to 2.73 and 2 at 3.11 to 3.14 Å) [1 more F at 3.53 Å]", "Bi1 and Bi2": "6 F at 2.10 to 2.57 Å [more F from 3.02 Å]", "F1": "2 Bi at 2.14 and 2.46 Å (123° apart)", "F2": "1 Bi at 2.18 Å and 1 Ba at 2.59 Å", "F3": "1 Bi at 2.10 Å and 2 Ba at 3.11 and 3.14 Å", "F4, F5, F8 and F12": "4 Ba at 2.63 to 2.73 Å", "F6": "2 Bi at 2.22 and 2.36 Å (143° apart) and 1 Ba at 2.71 Å", "F7 and F10": "2 Bi at 2.20 to 2.37 Å (147° apart)", "F9 and F11": "1 Bi at 2.37 to 2.57 Å and 3 Ba at 2.64 to 2.76 Å"}, "shortest_distances_of_other_pairs_Å": {"Ba–Bi": 3.95}, "lowest_mixture_of_other_formulas": [{"formula": "Ba4Bi3F17", "space_group": "P1", "share_of_atoms": 0.941, "formation_energy_eV_per_atom": -3.446, "structure_is_from": "the Materials Project"}, {"formula": "BaF2", "space_group": "Fm-3m", "share_of_atoms": 0.059, "formation_energy_eV_per_atom": -4.183, "structure_is_from": "the Materials Project"}], "energy_above_that_mixture_meV_per_atom": 68}, "structure": {"cell": {"a": 4.343, "b": 4.384, "c": 17.652, "alpha": 91.47, "beta": 94.93, "gamma": 119.2}, "sites": [["Ba", "1a", 0, 0, 0], ["Ba", "1a", 0.2251, 0.5906, 0.7953], ["Ba", "1a", 0.4513, 0.1849, 0.59], ["Bi", "1a", 0.7597, 0.9112, 0.4059], ["Bi", "1a", 0.8188, 0.4919, 0.2041], ["F", "1a", 0.041, 0.9208, 0.2901], ["F", "1a", 0.0337, 0.9763, 0.1468], ["F", "1a", 0.0159, 0.3897, 0.4735], ["F", "1a", 0.1464, 0.5386, 0.6455], ["F", "1a", 0.3069, 0.6449, 0.9506], ["F", "1a", 0.3222, 0.052, 0.4361], ["F", "1a", 0.3966, 0.6618, 0.2106], ["F", "1a", 0.5317, 0.2366, 0.7447], ["F", "1a", 0.6958, 0.3521, 0.059], ["F", "1a", 0.7839, 0.3122, 0.3302], ["F", "1a", 0.7475, 0.811, 0.537], ["F", "1a", 0.9195, 0.9452, 0.8479]], "relaxed_in": "r²SCAN", "before_relaxation": {"source": "a calculated one from the Alexandria database", "space_group": "P1", "cell": {"a": 4.4, "b": 4.481, "c": 17.786, "alpha": 91.24, "beta": 94.73, "gamma": 118.63}, "sites": [["Ba", "1a", 0, 0, 0], ["Ba", "1a", 0.2317, 0.5984, 0.7955], ["Ba", "1a", 0.468, 0.2059, 0.5907], ["Bi", "1a", 0.774, 0.9163, 0.4066], ["Bi", "1a", 0.8119, 0.484, 0.2025], ["F", "1a", 0.0256, 0.8938, 0.2915], ["F", "1a", 0.0295, 0.9678, 0.1465], ["F", "1a", 0.0356, 0.401, 0.4684], ["F", "1a", 0.1595, 0.5551, 0.6457], ["F", "1a", 0.3078, 0.644, 0.9514], ["F", "1a", 0.3377, 0.0512, 0.4379], ["F", "1a", 0.3836, 0.6376, 0.2057], ["F", "1a", 0.5404, 0.2454, 0.7458], ["F", "1a", 0.692, 0.3472, 0.0593], ["F", "1a", 0.7535, 0.2785, 0.3243], ["F", "1a", 0.7669, 0.8313, 0.5392], ["F", "1a", 0.9237, 0.951, 0.8476]]}}, "notes_on_the_results": {"notes": ["DFT reaches this structure both by itself and after a learned potential has taken the relaxation's first steps. No distortion of lower symmetry was looked for, except any that an order of spins or orbitals brings, so the crystal may be unstable against one.", "Through its 8 F, Ba1 shares edges with 9 Ba and 1 Bi, and corners with 2 Bi. Through its 8 F, Ba2 shares edges with 12 Ba. Through its 10 F, Ba3 shares faces with 2 Ba and 2 Bi, edges with 7 Ba, and a corner with 1 Bi. Through its 6 F, Bi1 shares faces with 2 Ba, and corners with 1 Ba and 4 Bi (Bi–F–Bi 123 to 147°). Through its 6 F, Bi2 shares an edge with 1 Ba, and corners with 2 Ba and 4 Bi (Bi–F–Bi 123 to 147°).", "No moments survive from a start with parallel spins.", "The band gap is direct, at the zone-boundary point k = (0.5, 0, −0.5). Here k is in the reciprocal axes of the conventional cell."]}, "run_times": {"relaxation_and_ground_state": ["The learned potential PET-MAD, first guess at the structure, which DFT may not use (17 atoms): 17 s on 4 vCPUs (AMD EPYC).", "r²SCAN single point, 3 runs (17 atoms): from 12 s (36 k-points, spin-polarised) to 43 s (180 k-points) on 16 vCPUs, summing to 69 s.", "r²SCAN single point (17 atoms, 30 k-points): 18 s on 4 vCPUs (AMD EPYC).", "r²SCAN relaxation, 2 runs (17 atoms): 16 s (36 k-points, 6 steps) and 16 s (30 k-points, 8 steps) on 16 vCPUs (AMD EPYC).", "r²SCAN single point with band energies (17 atoms, 36 k-points, bands at 120 k-points): 15 s on 16 vCPUs (AMD EPYC).", "r²SCAN single point with band energies (17 atoms, 36 k-points, bands at 7 k-points): 26 s on 4 vCPUs (AMD EPYC).", "r²SCAN+SOC single point with band energies, 2 runs (17 atoms, 30 k-points): 19 s (bands at 12 k-points) and 36 s (with a search for the band edges over many further k-points) on 16 vCPUs (AMD EPYC).", "Together these used 50 vCPU-minutes."]}}